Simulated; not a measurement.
{"material": "amorphous Hf₇₀Al₃₀ oxide", "nominal_atomic_percent": {"Al": 10.53, "Hf": 24.56, "O": 64.91}, "how_its_cells_were_made": "The learned potential PET-MAD-S 1.6 cooled 6 melts of about 98 atoms (starting temperature 4000 to 4400 K) at 87 to 98 K/ps, with its pressure corrected to DFT's, to 45% of their starting temperature, and then to 300 K in a few ps. VASP, in r²SCAN+rVV10 without spin, then relaxed each glass's atoms and volume at 0 K. Springs kept the hot anions from pairing. So fast a quench leaves more disorder than a real glass has, and the composition may really crystallise or unmix.", "cell": "Number 6 of 6. One cell's values scatter about the glass's.", "atoms_in_the_cell": {"Al": 10, "Hf": 25, "O": 65}, "structure": {"method": "A learned potential's quench, last relaxed in r²SCAN+rVV10 by our DFT code.", "cubic_cell_side_angstrom": 10.578, "positions_angstrom": {"Al": [[1.73, 2.69, 1.23], [3.4, 5.2, 4.39], [9.23, 4.8, 6.3], [1.23, 8.39, 10.06], [0.96, 5.38, 0.0], [1.01, 10.55, 1.81], [5.43, 5.09, 2.34], [6.0, 3.07, 7.94], [3.92, 4.44, 10.24], [2.12, 0.78, 9.49]], "Hf": [[8.82, 1.46, 6.78], [6.5, 3.48, 4.76], [0.35, 5.12, 3.24], [7.05, 10.11, 2.05], [4.47, 2.22, 2.43], [9.41, 10.23, 9.6], [8.7, 5.8, 9.28], [9.36, 7.87, 1.54], [0.55, 3.07, 8.43], [5.6, 0.21, 8.65], [4.95, 8.21, 3.58], [7.59, 8.83, 7.0], [0.1, 7.73, 6.94], [9.14, 2.2, 2.49], [8.12, 6.57, 4.2], [5.9, 7.19, 10.08], [3.96, 9.56, 0.72], [3.33, 2.88, 6.84], [7.25, 3.03, 0.22], [1.44, 1.82, 4.49], [1.89, 8.28, 4.27], [5.78, 6.08, 6.73], [2.72, 6.18, 7.74], [9.73, 9.8, 4.53], [4.82, 0.16, 5.44]], "O": [[3.94, 6.01, 5.94], [1.11, 10.46, 3.57], [4.93, 1.52, 7.17], [7.74, 10.48, 8.32], [4.65, 6.56, 8.43], [8.96, 8.0, 5.65], [9.36, 8.64, 8.33], [3.5, 3.24, 0.89], [3.04, 1.16, 5.49], [9.88, 3.3, 6.8], [1.99, 6.15, 3.7], [9.61, 6.02, 7.5], [6.38, 7.45, 5.36], [9.33, 6.06, 2.48], [4.57, 4.01, 3.59], [1.66, 6.9, 6.08], [7.24, 2.58, 6.67], [0.19, 9.29, 0.85], [0.25, 1.54, 1.57], [1.47, 2.37, 10.09], [0.73, 9.21, 5.74], [10.31, 1.07, 5.4], [5.24, 0.55, 1.58], [2.49, 3.67, 5.1], [7.8, 6.79, 0.19], [7.1, 7.07, 8.21], [6.4, 1.95, 9.3], [0.11, 3.19, 3.63], [1.12, 4.41, 1.45], [2.52, 5.42, 9.81], [2.49, 2.07, 2.79], [7.54, 5.15, 5.92], [7.9, 8.22, 2.99], [6.86, 5.2, 3.45], [10.33, 4.56, 9.57], [5.99, 9.92, 3.9], [5.62, 8.42, 1.59], [3.2, 8.83, 2.65], [3.72, 8.99, 5.08], [9.7, 1.49, 8.66], [1.38, 7.5, 8.5], [4.43, 3.66, 8.73], [8.82, 0.16, 2.99], [4.49, 6.33, 3.24], [3.78, 0.22, 9.42], [5.99, 3.42, 1.66], [0.08, 6.92, 0.1], [8.26, 9.36, 0.51], [7.34, 4.36, 9.05], [8.16, 10.37, 5.78], [8.13, 2.68, 4.15], [0.01, 8.19, 3.32], [5.69, 9.62, 6.96], [0.89, 10.05, 9.23], [2.87, 8.16, 10.56], [7.77, 1.3, 1.07], [2.4, 0.31, 0.82], [5.1, 5.56, 0.55], [8.82, 3.67, 1.17], [1.96, 4.33, 7.55], [5.3, 4.03, 6.47], [1.99, 1.72, 7.82], [5.41, 1.79, 4.3], [9.84, 5.58, 4.89], [5.58, 9.11, 9.82]]}}, "density": {"method": "The volume that VASP's r²SCAN+rVV10 gave after the learned potential's quench.", "known_error": "It was 4% from the measured density (root mean square) in 45 oxide glasses and dense films.", "g_per_cm3": 8.1}, "thermal_conductivity": {"method": "Calculated by the harmonic theory of Allen and Feldman, in r²SCAN+rVV10 without spin, by our plane-wave PAW DFT code. That relaxed the cell's atoms again at its volume, to 0.003 eV/Å, and found its force constants by perturbation theory, at 500 eV and Γ. They were interpolated to 4×4×4 wavevectors, with the long-ranged forces of the Born charges. A mode's diffusivity sums its couplings to the others by the heat flux, and we gave that sum's delta function a Gaussian's standard deviation of 1.2 meV, which is four spacings of the lower half of the modes. The modes have Bose–Einstein statistics, and the structure is frozen at every temperature. Anharmonicity, the long free paths of sound waves, any electrons' heat and a film's interfaces are left out.", "known_error": "It usually reads low, and it failed its check on films. For about 55 bulk oxide glasses at room temperature, it gave a median 0.8 of the measured value, and 0.65 to 1.1 for eight in ten. About a quarter of those were measured as diffusivities, which we multiplied by our own heat capacities. For 19 oxide and nitride films the median was 0.8 too, but that range was 0.5 to 1.6, and it predicted the changes between one laboratory's films no better than assuming none. In–Zn and In–Ga–Zn oxides read 0.45 to 0.75, and no oxide of Hf or Zr could be checked. Other temperatures are nearly unchecked, and the cold values can be much lower still, as Si₃N₄'s was at 100 K.", "at_300_k_w_per_m_k": 0.867, "along_x_y_and_z_at_300_k_w_per_m_k": [0.893, 0.895, 0.814], "by_temperature_w_per_m_k": {"100 K": 0.391, "150 K": 0.562, "200 K": 0.696, "250 K": 0.795, "300 K": 0.867, "400 K": 0.959, "500 K": 1.01, "600 K": 1.04}}, "dielectric_response": {"method": "Perturbation theory in r²SCAN+rVV10 by our DFT code, on a shifted 2×2×2 mesh, with the ions' part from the harmonic modes at Γ. One soft mode can dominate that part in a cell.", "known_error": "These weren't themselves checked against measurements. In 356 oxide cells both constants were a median 2% above those of a method in VASP, whose static constant erred by about 25% against measured oxides. That one was 1.6 to 1.8 times too high for five of nine films with much La or Zr, and only 0.4 to 0.6 of the four highest measured constants, those of Nb₂O₅, SrTa₂O₆, LaLuO₃ and a bismuth borate.", "electronic_dielectric_constant": 4.01, "static_dielectric_constant": 16.6, "mean_born_charges_e": {"Al": 3.08, "Hf": 4.85, "O": -2.34}}, "run_times": ["r²SCAN+rVV10 relaxation, perturbation theory with a field and Allen–Feldman sums in our DFT code (100 atoms): 719 s on 16 vCPUs (AMD EPYC)."]}